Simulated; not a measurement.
{"property": "XPS core-level shifts at a defect", "host": "fluorite CaF₂", "formula": "CaF2", "space_group": "Fm-3m", "defect": "O on a site of F", "symbol": "O_F(-1)", "charge": -1, "series": ["Core-level shifts of the host's atoms around a guest on a site of F in fluorite CaF₂"], "method": "Every value is calculated by DFT, and not measured, in the plane-wave PAW program VASP 6.6.1. The cell has 120 sites, on a lattice from r²SCAN in our DFT code, with one mean-value k-point, a cutoff of 410 eV and the PAW files Ca_sv, F and O. The start is the lowest state of this charge in an earlier search of many sites, shapes and spins, in r²SCAN and HSE06. Its relaxation is in the meta-GGA r²SCAN, as a closed shell. That state's bonds, charges and core levels are used to choose at most three atoms, within 5.5 Å of the defect. On that structure, r²SCAN, the screened hybrid HSE06 and the GGA PBEsol give each one's binding energy as the difference of two total energies (ΔSCF), without and with a whole core hole. Its electron leaves the cell, the valence electrons relax, and the atoms and the other core electrons are held. The hole has no spin, and there is no spin–orbit coupling. Such an energy holds a constant of the PAW file, so only its shift is given, from a reference in the same supercell. Our own code aligns each cell with the perfect one by its far atoms' core levels, and takes out the potential of a charged defect's images, as Kumagai and Oba's point charges (Phys. Rev. B 89, 195205) in the crystal's calculated static permittivity. Bader charges are from critic2, with the smooth valence density summed in the whole density's basins, so they can differ from all-electron ones. The warm-ups start from neutral atoms' density, which in a charged cell draws a harmless warning from VASP's mixer (BRMIX).", "definitions": "A positive shift is to a higher binding energy. It's that between two peaks of one sample, with one Fermi level, in the limit of few defects. A defect that moves the Fermi level also moves all the peaks together, which isn't counted. A charged defect's own potential is counted, with no screening by free carriers or by a nearby defect of the other sign. The initial-state part is from the Kohn–Sham core level in the ground state, and the screening part is the rest, which is negative where the electrons screen the hole better than at the reference. The final state is the one that an SCF with a closed shell reached, and there are no satellites, widths or intensities. Few atoms lie beside a dilute defect, so a shift doesn't show that its peak could be seen. A small v is a vacancy.", "lab_check": "This method missed its lab check, whose mark was a mean miss of 25%. On 36 shifts of a host's atom with one or two known bonds changed, r²SCAN's mean miss was 0.63 eV, or 56% of the measured shifts' mean size (59% in HSE06 and 52% in PBEsol). Of the 34 that were measured at 0.3 eV or more, it gave 33 the right sign and 1 almost no shift, but it gave the smaller shift of Si–H in silicon the wrong sign. All are lines of O, C, Si, Ge or As, so no metal's line was checked, and none was measured at a lone defect in a bulk crystal. They are of the same bond at a surface, at an interface or in a film, where its strain, screening and charge differ. Our shift was too large in 13 of the 14 where our defect was charged (mostly O–H), and too small in 15 of the 22 where it was neutral. On 6 shifts between two forms of a guest, mostly in heavily doped or implanted samples, r²SCAN's mean miss was 2.55 eV (89%), with every sign right. Most of that miss is from two shifts in SiO₂ between forms of opposite charge, which it made about 2.5 times too large.", "known_error": "In our tests in r²SCAN, a cell about twice as large moved 35 shifts at 16 charged defects by a mean 0.02 eV (1.5% of their mean size) and at most 0.08, and 12 shifts at 6 neutral ones by a mean 0.04 eV (6%) and at most 0.15, at a deep defect in silicon. A cutoff of 600 eV with harder PAW files for the light elements moved 20 shifts by a mean 0.01 eV (0.7%). Like atoms' core levels in the perfect cells differ by up to 0.04 eV, and mostly by under 0.01, so a shift of under 0.1 eV means little. Searching 61 defects again, with three times the random moves, found a lower state at 7 of their 183 stable charges (4%).", "notes": ["O's own line isn't given, as this defect is the reference for O's other forms in this crystal."], "lines": [{"line": "Ca 2p", "atom": "Ca2", "which": "the Ca whose bonds the defect changes most, or one of several such, which is on or near a site of its own, 2.2 Å from the nearest part of the defect", "neighbours_in_r²SCAN": "1 O at 2.22 Å and 7 F at 2.38 to 2.49 Å", "Bader_charge_in_r²SCAN_e": 1.65, "against": "the line of Ca in the perfect crystal", "shift_eV": {"r²SCAN": -1.53, "HSE06": -1.54, "PBEsol": -1.46}, "agreement_between_methods": "The three methods agree on the sign. They span 0.08 eV, or 5% of their mean size.", "parts_in_r²SCAN_eV": {"initial_state": -1.15, "screening": -0.38}, "alignment_and_images_included_in_r²SCAN_eV": -0.47, "reference_sites_in_r²SCAN": [{"neighbours": "8 F at 2.35 Å", "Bader_charge_e": 1.69}]}, {"line": "F 1s", "atom": "F11", "which": "of the F at and around the defect, the one with the largest initial-state shift, which is on or near a site of its own, 2.8 Å from the nearest part of the defect", "neighbours_in_r²SCAN": "4 Ca at 2.29 to 2.39 Å and 1 O at 2.83 Å", "Bader_charge_in_r²SCAN_e": -0.85, "against": "the line of F in the perfect crystal", "shift_eV": {"r²SCAN": -0.74, "HSE06": -0.75, "PBEsol": -0.7}, "agreement_between_methods": "The three methods agree on the sign. They span 0.05 eV, or 7% of their mean size.", "parts_in_r²SCAN_eV": {"initial_state": -0.71, "screening": -0.03}, "alignment_and_images_included_in_r²SCAN_eV": -0.47, "reference_sites_in_r²SCAN": [{"neighbours": "4 Ca at 2.35 Å", "Bader_charge_e": -0.85}]}], "structure_in_r²SCAN": {"shape": "One O lies on a 4-fold site of F, with 4 Ca at 2.22 Å and 6 F at 2.83 Å.", "largest_force_eV_per_Å": 0.03, "triplet_above_the_closed_shell_at_this_structure_and_k_point_eV": 6.58, "nearest_and_most_shifted_atoms": {"columns": "atom, x, y and z (Å from the defect's middle), Bader charge (e), and initial-state shift (eV; Ca 2p and F 1s) from its own site in the perfect crystal, or for one of the defect's own atoms from its reference", "rows": ["O1 0.000 0.000 0.000 -1.44 –", "Ca2 -1.282 -1.279 -1.281 +1.65 -1.15", "Ca3 1.281 1.279 -1.282 +1.65 -1.15", "Ca4 -1.284 1.281 1.280 +1.65 -1.15", "Ca5 1.282 -1.285 1.279 +1.65 -1.15", "F6 -0.002 -0.005 2.827 -0.85 -0.70", "F7 -0.002 2.828 -0.004 -0.85 -0.69", "F8 0.001 -0.002 -2.831 -0.85 -0.70", "F9 0.001 -2.832 0.000 -0.85 -0.70", "F10 -2.832 0.005 0.005 -0.85 -0.70", "F11 2.833 -0.005 -0.004 -0.85 -0.71", "F12 -2.721 -2.712 0.022 -0.85 -0.54", "F13 -2.722 0.024 -2.711 -0.85 -0.54", "F14 2.723 2.712 0.020 -0.85 -0.54", "F15 2.723 0.019 2.712 -0.85 -0.54", "F16 0.018 2.718 2.717 -0.85 -0.53"]}, "primitive_cell_Å": ["2.7193 -2.7193 0.0000", "-2.7193 0.0000 -2.7193", "2.7193 2.7193 0.0000"], "supercell_matrix": [[-4, -3, -1], [-2, 2, 1], [-2, -3, -4]], "nearest_image_Å": 12.8}, "run_times": ["r²SCAN relaxation in VASP, with core levels and a triplet's single point (120 atoms): 764 s on 16 vCPUs (Intel Xeon).", "r²SCAN relaxation of the perfect cell in VASP, with core levels (120 atoms): 213 s on 16 vCPUs (AMD EPYC).", "r²SCAN single point in VASP, and its Bader charges in critic2, 2 runs (120 atoms): 225 to 226 s each on 16 vCPUs (AMD EPYC, Intel Xeon).", "r²SCAN single points without a core hole and with each, in VASP, from a semilocal warm-up, 3 runs (120 atoms): 412 to 632 s each on 16 vCPUs (AMD EPYC, Intel Xeon).", "HSE06 single point without a core hole, in VASP, from a semilocal warm-up, 2 runs (120 atoms): 807 to 981 s each on 16 vCPUs (AMD EPYC, Intel Xeon).", "HSE06 single point with a core hole, in VASP, from a semilocal warm-up, 4 runs (120 atoms): 547 to 835 s each on 16 vCPUs (AMD EPYC, Intel Xeon).", "PBEsol single points without a core hole and with each, in VASP, from a semilocal warm-up, 3 runs (120 atoms): 162 to 253 s each on 16 vCPUs (AMD EPYC, Intel Xeon).", "PBEsol single point without a core hole, in VASP, from a semilocal warm-up (120 atoms): 163 s on 16 vCPUs (AMD EPYC)."]}